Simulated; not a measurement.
{"formula": "Ti4CBi2", "space_group": "I4/mmm", "property": "Bader charges", "method": {"name": "r²SCAN, with Bader's analysis of the density", "program": "our DFT code", "known_error": "In our tests on over 100 crystals, our DFT code's and VASP's mean charges of an element differed by 0.01 e in the median, and by about 0.3 e at most, in perchlorates, where our DFT code's match a calculation with all the electrons."}, "notes": ["Sites are numbered by element in the order of the structure's list, and are given only where an element's atoms differ by 0.05 e or more.", "A Bader charge is not an oxidation state: in a salt it's usually smaller, and in an alloy it also counts how the atoms share the space.", "Our own script averages the atoms' charges, and gives any maximum of the density on a bond between two like atoms of a non-metal or metalloid to those atoms.", "Electrons between the atoms, as in an electride, count as an atom's unless the density has a maximum there.", "The values leave out spin–orbit coupling.", "The remaining notes are on the crystal's structure and ground state.", "r²SCAN can give a metal moments that are too large, or that the real one lacks, and can choose the wrong order."], "structure": {"cell": {"a": 4.257, "c": 14.409}, "sites": [["Ti", "4c", 0, 0.5, 0], ["Ti", "4e", 0, 0, 0.1437], ["C", "2a", 0, 0, 0], ["Bi", "4e", 0, 0, 0.351]], "relaxed_in": "r²SCAN", "starting_structure": "a calculated one from the Alexandria database"}, "values": {"mean_charges_e": {"Ti": 1.24, "C": -2.23, "Bi": -1.36}, "charges_of_unlike_sites_e": {"Ti1": 1.27, "Ti2": 1.21}, "mean_basin_volumes_Å3": {"Ti": 11.9, "C": 13.4, "Bi": 34.8}}, "ground_state": {"method": "r²SCAN", "program": "our DFT code", "energy_above_hull_meV_per_atom": 32, "magnetic_order": "antiferromagnetic"}, "run_times": {"this_property": ["Our DFT code, r²SCAN single point with Bader charges (14 atoms, 320 k-points, spin-polarised): 2.8 min on 16 vCPUs (AMD EPYC)."]}}